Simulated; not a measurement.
{"formula": "MgSiP2", "space_group": "I-42d", "property": "electric field gradients and quadrupole couplings", "method": {"name": "r²SCAN", "program": "dft", "known_error": "In our tests on 74 crystals, 83 quadrupole couplings of various elements lay typically 10% from the measured ones, and within 25% four times in five, though small ones can be far off."}, "notes": ["The gradients are for atoms at rest. Vzz is the tensor's principal value of largest size. A coupling is the size of eQVzz/h, for the isotope's tabulated quadrupole moment Q (Stone, IAEA, INDC(NDS)-0833, 2021).", "The remaining notes are on the crystal's structure and ground state.", "The gap in r²SCAN is typically 20 to 30% too narrow, by our tests."], "caution": "Some of these results are doubtful; see the notes after them.", "values": {"sites": {"Mg": {"Vzz_1e21_V_per_m2": 1.34, "asymmetry": 0.0, "Vzz_axis": "along c", "isotope": "25Mg", "quadrupole_coupling_size_MHz": 6.43, "highest_NQR_line_MHz": 1.93}, "Si": {"Vzz_1e21_V_per_m2": 0.24, "asymmetry": 0.0}, "P": {"Vzz_1e21_V_per_m2": -6.6, "asymmetry": 0.94}}}, "structure": {"cell": {"a": 5.721, "c": 10.195}, "sites": [["Mg", "4a", 0, 0, 0], ["Si", "4b", 0, 0, 0.5], ["P", "8d", 0.2927, 0.25, 0.125]], "relaxed_in": "r²SCAN", "starting_structure": "a calculated one from the Open Quantum Materials Database"}, "ground_state": {"method": "r²SCAN", "program": "dft", "energy_above_hull_meV_per_atom": 0, "magnetic_order": "none"}, "notes_on_the_results": {"notes": ["Where the asymmetry is near 1, Vzz's sign and axis say little."]}, "run_times": {"this_property": ["r²SCAN single point with electric field gradients (8 atoms, 245 k-points): 5 s on 4 vCPUs (AMD EPYC)."]}}